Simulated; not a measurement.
{"formula": "InVF6", "space_group": "P-31c", "property": "electric field gradients and quadrupole couplings", "method": {"name": "r²SCAN+U (U = 1 eV on V)", "program": "dft", "known_error": "In our tests on 74 crystals, none a known magnet or with a U, 83 quadrupole couplings lay typically 10% from the measured ones, but small ones can be far off, and in four salts with nearly degenerate d orbitals Fe's Mössbauer splittings were mostly 1.6 to 3 times too large."}, "notes": ["The gradients are for atoms at rest. Vzz is the tensor's principal value of largest size. A coupling is the size of eQVzz/h, for the isotope's tabulated quadrupole moment Q (Stone, IAEA, INDC(NDS)-0833, 2021).", "Spin–orbit coupling is left out, which can move the gradients at and beside In. In our tests it moved some heavy elements' by next to nothing, and Bi's in Bi₂Se₃ by over half.", "The gradients are those of the magnetic state, whose order, uneven filling of the orbitals or slight distortion can give a site a gradient or an asymmetry that the structure's symmetry forbids. Where it makes a site's atoms differ, the largest is given. An NQR line leaves out the hyperfine field of that order, which would split it.", "The remaining notes are on the crystal's structure and ground state.", "In our tests on five chlorides and bromides, the gap in r²SCAN with a U was up to 1.5 eV too narrow. We have tested no fluoride, whose gap may be several eV too narrow.", "r²SCAN+U can choose the wrong magnetic order, or give one to a crystal that really has none."], "caution": "The crystal's structure or ground state is in some doubt; see the notes after the results.", "values": {"sites": {"In": {"Vzz_1e21_V_per_m2": -2.4, "asymmetry": 0.0, "Vzz_axis": "along c", "isotope": "115In", "quadrupole_coupling_size_MHz": 44.7, "highest_NQR_line_MHz": 7.45}, "V": {"Vzz_1e21_V_per_m2": 8.12, "asymmetry": 0.0, "isotope": "51V", "quadrupole_coupling_size_MHz": 10.2, "highest_NQR_line_MHz": 2.19}, "F": {"Vzz_1e21_V_per_m2": 10.8, "asymmetry": 0.16}}}, "structure": {"cell": {"a": 5.061, "c": 9.472}, "sites": [["In", "2c", "1/3", "2/3", 0.25], ["V", "2b", 0, 0, 0], ["F", "12i", 0.0181, 0.3201, 0.1202]], "relaxed_in": "r²SCAN+U (U = 1 eV on V)", "starting_structure": "a calculated one from the Alexandria database"}, "ground_state": {"method": "r²SCAN+U", "program": "dft", "energy_above_hull_meV_per_atom": 7, "magnetic_order": "ferromagnetic", "kind_of_order_is_decided_in_this_method": false}, "notes_on_the_results": {"notes": ["By Löwdin's projections, In's p orbital along the axis of Vzz holds 0.32 electrons, and the two across it 0.31 each on average. These counts move charge from anions to cations, so they compare only between sites with like neighbours, and to about 0.03 electron. In our tests an imbalance of under 0.2 electron followed the gradient poorly.", "The remaining notes are on the crystal's structure and ground state.", "The magnetic order is undecided, since the lowest states are too close to rank with confidence.", "The electrons with a U may settle in several states, and this is the lowest that a search found in this cell."]}, "run_times": {"this_property": ["r²SCAN+U single point with electric field gradients (16 atoms, 256 k-points, spin-polarised): 14 s on 16 vCPUs (AMD EPYC).", "r²SCAN+U single point (16 atoms, 256 k-points, spin-polarised): 15 s on 16 vCPUs (AMD EPYC).", "Together these used 7.7 vCPU-minutes."]}}